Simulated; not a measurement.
{"material": "amorphous Hf₀.₈Si₀.₂O₁.₄₅N₀.₃₆ on 4H-SiC", "family": "amorphous insulators on GaN and silicon carbide", "design": {"channel": "4H-SiC", "host": "Hf", "guest": "Si", "share": 0.2, "nitrogen": 0.2}, "what": "one periodic stack of amorphous Hf₀.₈Si₀.₂O₁.₄₅N₀.₃₆ and 4H-SiC(0001), with two interfaces", "formula": "Hf28C120H24N14O61Si127", "method": "Quenched from the melt with the learned potential PET-MAD, and partly relaxed in r²SCAN with the channel's inner planes held. The barriers use this stack's line-up, HSE06 edges for the channel, and dielectric-dependent PBE0 edges for the vibrating glass. The channel is two mirrored halves, whose backs are capped with hydrogen and face each other across a gap.", "check_against_measurements": {"summary": "Barriers for holes were compared with 18 photoemission values from three groups, mostly of simple oxides on GaN. A change of insulator within one group's values was 0.63 eV off, against 1.03 eV for predicting no change, but among the metal oxides alone it was hardly better than predicting no change. Barriers for electrons failed the same check (1.6 eV off, no better than no change), and oxynitrides, the interface's own dipole and the other properties are unchecked.", "properties": {"barrier for holes": {"bar": "missed, with an error in a change of 0.63 eV, where 0.5 was allowed and predicting no change gives 1.03", "least_change_taken_as_resolved": "0.65 eV"}}, "failed": {"barrier for electrons": "an error in a change of 1.63 eV, against a bar of 0.50 and 1.60 for predicting no change"}}, "known_limit": "Against 12 measured cases on GaN and SiC, ten of this method's conduction edges were within about 0.8 eV, as often high as low. MgO's was about 3 eV too low, and that of an oxide of Al and Ti 1.5 eV too high. So a change in the barrier for electrons between insulators was no better than predicting none.", "caveats": ["By our own rule, a cell is partly crystallised if its cations' strongest Bragg peak is over half a perfect crystal's. Glassy ones have 0.15 to 0.4 of it, and some lie between.", "The hybrid's gaps of these glasses can miss those of real films by about 2 eV either way. Silica's is 9.9 eV against a measured 8.9 (Afanas'ev and Stesmans, 2000), and MgO's barriers on GaN are 2.3 eV for holes and 0.1 for electrons, against a measured 1.2 and 2.8 (Supardan and colleagues, 2019)."], "against_photoemission": "This very pair wasn't compared. In the check's HfO₂ on 4H-SiC, the insulator's conduction edge over the channel's valence edge is 0.23 eV above one group's measured value, and the barrier for holes is 0.57 eV above one group's measured value. Nitrogen moves the valence edge, and this design may miss by another amount.", "quench_ps": 13.8, "partly_crystallised": false, "strongest_bragg_peak_of_the_cations": 0.288, "barriers_ev": {"electrons": 0.529, "holes": 1.624}, "r2scan_gap_at_one_k_point_ev": 2.656, "largest_force_left_ev_angstrom": 0.063, "structure_from_learned_potential": {"lattice_angstrom": [[9.228, 5.328, 0.0], [-9.228, 5.328, 0.0], [0.0, 0.0, 43.521]], "sites_fractional": [["Si", 0.0042, 0.5062, 0.6349], ["Si", 0.1652, 0.8371, 0.6305], ["Si", 0.0028, 0.0059, 0.63], ["Si", 0.1634, 0.3353, 0.6287], ["Si", 0.3383, 0.6746, 0.6294], ["Si", 0.3362, 0.1774, 0.6284], ["Si", 0.5021, 0.5053, 0.6278], ["Si", 0.6703, 0.8386, 0.6291], ["Si", 0.5023, 0.005, 0.6298], ["Si", 0.6676, 0.3345, 0.6299], ["Si", 0.8354, 0.6692, 0.6267], ["Si", 0.8337, 0.1687, 0.6298], ["C", 0.1672, 0.6708, 0.6169], ["C", 0.3336, 0.0049, 0.6166], ["C", 0.1669, 0.1703, 0.6144], ["C", 0.333, 0.5033, 0.6153], ["C", 0.5037, 0.8399, 0.6145], ["C", 0.5033, 0.338, 0.6141], ["C", 0.6689, 0.6713, 0.6142], ["C", 0.8373, 0.0043, 0.6151], ["C", 0.6676, 0.1694, 0.6154], ["C", 0.8373, 0.5012, 0.6159], ["C", 0.0012, 0.8384, 0.6153], ["C", 0.999, 0.3391, 0.6164], ["Si", 0.166, 0.6668, 0.5727], ["Si", 0.3333, 0.0004, 0.5723], ["Si", 0.1663, 0.1671, 0.5714], ["Si", 0.3331, 0.5005, 0.5718], ["Si", 0.5008, 0.8349, 0.5716], ["Si", 0.5006, 0.334, 0.5714], ["Si", 0.6668, 0.6675, 0.5712], ["Si", 0.8342, 0.0008, 0.5718], ["Si", 0.6668, 0.1673, 0.572], ["Si", 0.8347, 0.4996, 0.5723], ["Si", 0.0003, 0.8345, 0.5716], ["Si", 0.9995, 0.3352, 0.5725], ["C", 0.1667, 0.5, 0.5575], ["C", 0.3333, 0.8333, 0.5575], ["C", 0.1667, 1.0, 0.5575], ["C", 0.3333, 0.3333, 0.5575], ["C", 0.5, 0.6667, 0.5575], ["C", 0.5, 0.1667, 0.5575], ["C", 0.6667, 0.5, 0.5575], ["C", 0.8333, 0.8333, 0.5575], ["C", 0.6667, 1.0, 0.5575], ["C", 0.8333, 0.3333, 0.5575], ["C", 0.0, 0.6667, 0.5575], ["C", 0.0, 0.1667, 0.5575], ["Si", 0.1667, 0.5, 0.514], ["Si", 0.3333, 0.8333, 0.514], ["Si", 0.1667, 1.0, 0.514], ["Si", 0.3333, 0.3333, 0.514], ["Si", 0.5, 0.6667, 0.514], ["Si", 0.5, 0.1667, 0.514], ["Si", 0.6667, 0.5, 0.514], ["Si", 0.8333, 0.8333, 0.514], ["Si", 0.6667, 1.0, 0.514], ["Si", 0.8333, 0.3333, 0.514], ["Si", 0.0, 0.6667, 0.514], ["Si", 0.0, 0.1667, 0.514], ["C", 0.1667, 0.6667, 0.4995], ["C", 0.3333, 0.0, 0.4995], ["C", 0.1667, 0.1667, 0.4995], ["C", 0.3333, 0.5, 0.4995], ["C", 0.5, 0.8333, 0.4995], ["C", 0.5, 0.3333, 0.4995], ["C", 0.6667, 0.6667, 0.4995], ["C", 0.8333, 0.0, 0.4995], ["C", 0.6667, 0.1667, 0.4995], ["C", 0.8333, 0.5, 0.4995], ["C", 0.0, 0.8333, 0.4995], ["C", 0.0, 0.3333, 0.4995], ["Si", 0.1667, 0.6667, 0.4561], ["Si", 0.3333, 0.0, 0.4561], ["Si", 0.1667, 0.1667, 0.4561], ["Si", 0.3333, 0.5, 0.4561], ["Si", 0.5, 0.8333, 0.4561], ["Si", 0.5, 0.3333, 0.4561], ["Si", 0.6667, 0.6667, 0.4561], ["Si", 0.8333, 0.0, 0.4561], ["Si", 0.6667, 0.1667, 0.4561], ["Si", 0.8333, 0.5, 0.4561], ["Si", 0.0, 0.8333, 0.4561], ["Si", 0.0, 0.3333, 0.4561], ["C", 1.0, 0.5, 0.4418], ["C", 0.1667, 0.8333, 0.4418], ["C", 0.0, 0.0, 0.4418], ["C", 0.1667, 0.3333, 0.4418], ["C", 0.3333, 0.6667, 0.4418], ["C", 0.3333, 0.1667, 0.4418], ["C", 0.5, 0.5, 0.4418], ["C", 0.6667, 0.8333, 0.4418], ["C", 0.5, 1.0, 0.4418], ["C", 0.6667, 0.3333, 0.4418], ["C", 0.8333, 0.6667, 0.4418], ["C", 0.8333, 0.1667, 0.4418], ["Si", 1.0, 0.5, 0.3983], ["Si", 0.1667, 0.8333, 0.3983], ["Si", 0.0, 0.0, 0.3983], ["Si", 0.1667, 0.3333, 0.3983], ["Si", 0.3333, 0.6667, 0.3983], ["Si", 0.3333, 0.1667, 0.3983], ["Si", 0.5, 0.5, 0.3983], ["Si", 0.6667, 0.8333, 0.3983], ["Si", 0.5, 1.0, 0.3983], ["Si", 0.6667, 0.3333, 0.3983], ["Si", 0.8333, 0.6667, 0.3983], ["Si", 0.8333, 0.1667, 0.3983], ["C", 0.1667, 0.6667, 0.3838], ["C", 0.3333, 0.0, 0.3838], ["C", 0.1667, 0.1667, 0.3838], ["C", 0.3333, 0.5, 0.3838], ["C", 0.5, 0.8333, 0.3838], ["C", 0.5, 0.3333, 0.3838], ["C", 0.6667, 0.6667, 0.3838], ["C", 0.8333, 0.0, 0.3838], ["C", 0.6667, 0.1667, 0.3838], ["C", 0.8333, 0.5, 0.3838], ["C", 0.0, 0.8333, 0.3838], ["C", 0.0, 0.3333, 0.3838], ["H", 0.1667, 0.6667, 0.3592], ["H", 0.3333, 0.0, 0.3592], ["H", 0.1667, 0.1667, 0.3592], ["H", 0.3333, 0.5, 0.3592], ["H", 0.5, 0.8333, 0.3592], ["H", 0.5, 0.3333, 0.3592], ["H", 0.6667, 0.6667, 0.3592], ["H", 0.8333, 0.0, 0.3592], ["H", 0.6667, 0.1667, 0.3592], ["H", 0.8333, 0.5, 0.3592], ["H", 0.0, 0.8333, 0.3592], ["H", 0.0, 0.3333, 0.3592], ["Si", 0.9986, 0.4947, 0.9994], ["Si", 0.1632, 0.8309, 0.0009], ["Si", 0.0002, 0.9947, 0.997], ["Si", 0.1646, 0.3308, 0.999], ["Si", 0.3333, 0.6638, 0.9991], ["Si", 0.3368, 0.1732, 0.9981], ["Si", 0.5011, 0.5023, 0.0016], ["Si", 0.6671, 0.8327, 0.9997], ["Si", 0.4935, 0.9956, 0.9984], ["Si", 0.6677, 0.3326, 0.0016], ["Si", 0.8337, 0.6662, 0.0012], ["Si", 0.8321, 0.1642, 0.9993], ["C", 0.1664, 0.6643, 0.0134], ["C", 0.3305, 0.0008, 0.0134], ["C", 0.1652, 0.1646, 0.0128], ["C", 0.3315, 0.4978, 0.0142], ["C", 0.4982, 0.8317, 0.0137], ["C", 0.502, 0.3352, 0.0149], ["C", 0.6676, 0.667, 0.0151], ["C", 0.8353, 0.9988, 0.013], ["C", 0.6632, 0.1625, 0.0137], ["C", 0.8348, 0.499, 0.0145], ["C", 0.9993, 0.8324, 0.0151], ["C", 0.9992, 0.3307, 0.0145], ["Si", 0.1668, 0.6662, 0.0575], ["Si", 0.3329, 0.0005, 0.0573], ["Si", 0.1659, 0.1657, 0.0569], ["Si", 0.3327, 0.4995, 0.0578], ["Si", 0.4997, 0.8331, 0.0574], ["Si", 0.5, 0.3334, 0.0581], ["Si", 0.667, 0.6669, 0.0582], ["Si", 0.8344, 0.0001, 0.0571], ["Si", 0.6657, 0.1653, 0.0575], ["Si", 0.8338, 0.4998, 0.058], ["Si", 0.0, 0.8338, 0.0581], ["Si", 0.0001, 0.3328, 0.0577], ["C", 0.1667, 0.5, 0.0722], ["C", 0.3333, 0.8333, 0.0722], ["C", 0.1667, 1.0, 0.0722], ["C", 0.3333, 0.3333, 0.0722], ["C", 0.5, 0.6667, 0.0722], ["C", 0.5, 0.1667, 0.0722], ["C", 0.6667, 0.5, 0.0722], ["C", 0.8333, 0.8333, 0.0722], ["C", 0.6667, 1.0, 0.0722], ["C", 0.8333, 0.3333, 0.0722], ["C", 0.0, 0.6667, 0.0722], ["C", 0.0, 0.1667, 0.0722], ["Si", 0.1667, 0.5, 0.1157], ["Si", 0.3333, 0.8333, 0.1157], ["Si", 0.1667, 1.0, 0.1157], ["Si", 0.3333, 0.3333, 0.1157], ["Si", 0.5, 0.6667, 0.1157], ["Si", 0.5, 0.1667, 0.1157], ["Si", 0.6667, 0.5, 0.1157], ["Si", 0.8333, 0.8333, 0.1157], ["Si", 0.6667, 1.0, 0.1157], ["Si", 0.8333, 0.3333, 0.1157], ["Si", 0.0, 0.6667, 0.1157], ["Si", 0.0, 0.1667, 0.1157], ["C", 0.1667, 0.6667, 0.1302], ["C", 0.3333, 0.0, 0.1302], ["C", 0.1667, 0.1667, 0.1302], ["C", 0.3333, 0.5, 0.1302], ["C", 0.5, 0.8333, 0.1302], ["C", 0.5, 0.3333, 0.1302], ["C", 0.6667, 0.6667, 0.1302], ["C", 0.8333, 0.0, 0.1302], ["C", 0.6667, 0.1667, 0.1302], ["C", 0.8333, 0.5, 0.1302], ["C", 0.0, 0.8333, 0.1302], ["C", 0.0, 0.3333, 0.1302], ["Si", 0.1667, 0.6667, 0.1736], ["Si", 0.3333, 0.0, 0.1736], ["Si", 0.1667, 0.1667, 0.1736], ["Si", 0.3333, 0.5, 0.1736], ["Si", 0.5, 0.8333, 0.1736], ["Si", 0.5, 0.3333, 0.1736], ["Si", 0.6667, 0.6667, 0.1736], ["Si", 0.8333, 0.0, 0.1736], ["Si", 0.6667, 0.1667, 0.1736], ["Si", 0.8333, 0.5, 0.1736], ["Si", 0.0, 0.8333, 0.1736], ["Si", 0.0, 0.3333, 0.1736], ["C", 1.0, 0.5, 0.1879], ["C", 0.1667, 0.8333, 0.1879], ["C", 0.0, 0.0, 0.1879], ["C", 0.1667, 0.3333, 0.1879], ["C", 0.3333, 0.6667, 0.1879], ["C", 0.3333, 0.1667, 0.1879], ["C", 0.5, 0.5, 0.1879], ["C", 0.6667, 0.8333, 0.1879], ["C", 0.5, 1.0, 0.1879], ["C", 0.6667, 0.3333, 0.1879], ["C", 0.8333, 0.6667, 0.1879], ["C", 0.8333, 0.1667, 0.1879], ["Si", 1.0, 0.5, 0.2314], ["Si", 0.1667, 0.8333, 0.2314], ["Si", 0.0, 0.0, 0.2314], ["Si", 0.1667, 0.3333, 0.2314], ["Si", 0.3333, 0.6667, 0.2314], ["Si", 0.3333, 0.1667, 0.2314], ["Si", 0.5, 0.5, 0.2314], ["Si", 0.6667, 0.8333, 0.2314], ["Si", 0.5, 1.0, 0.2314], ["Si", 0.6667, 0.3333, 0.2314], ["Si", 0.8333, 0.6667, 0.2314], ["Si", 0.8333, 0.1667, 0.2314], ["C", 0.1667, 0.6667, 0.2459], ["C", 0.3333, 0.0, 0.2459], ["C", 0.1667, 0.1667, 0.2459], ["C", 0.3333, 0.5, 0.2459], ["C", 0.5, 0.8333, 0.2459], ["C", 0.5, 0.3333, 0.2459], ["C", 0.6667, 0.6667, 0.2459], ["C", 0.8333, 0.0, 0.2459], ["C", 0.6667, 0.1667, 0.2459], ["C", 0.8333, 0.5, 0.2459], ["C", 0.0, 0.8333, 0.2459], ["C", 0.0, 0.3333, 0.2459], ["H", 0.1667, 0.6667, 0.2705], ["H", 0.3333, 0.0, 0.2705], ["H", 0.1667, 0.1667, 0.2705], ["H", 0.3333, 0.5, 0.2705], ["H", 0.5, 0.8333, 0.2705], ["H", 0.5, 0.3333, 0.2705], ["H", 0.6667, 0.6667, 0.2705], ["H", 0.8333, 0.0, 0.2705], ["H", 0.6667, 0.1667, 0.2705], ["H", 0.8333, 0.5, 0.2705], ["H", 0.0, 0.8333, 0.2705], ["H", 0.0, 0.3333, 0.2705], ["O", 0.442, 0.3872, 0.7311], ["O", 0.2047, 0.7979, 0.8486], ["O", 0.2065, 0.9901, 0.913], ["Hf", 0.9346, 0.1166, 0.7007], ["O", 0.0451, 0.4855, 0.8438], ["O", 0.825, 0.6501, 0.6649], ["O", 0.5092, 0.0114, 0.6681], ["N", 0.3564, 0.2052, 0.9592], ["N", 0.6612, 0.3423, 0.6699], ["O", 0.5575, 0.9432, 0.8493], ["Si", 0.9687, 0.072, 0.8128], ["Hf", 0.1986, 0.0268, 0.6955], ["O", 0.6638, 0.0323, 0.7182], ["O", 0.3629, 0.8276, 0.7254], ["Hf", 0.3416, 0.6601, 0.7535], ["O", 0.7702, 0.0979, 0.7774], ["Hf", 0.3234, 0.9467, 0.7566], ["Hf", 0.9742, 0.6726, 0.7054], ["O", 0.3305, 0.1949, 0.6663], ["O", 0.7212, 0.5557, 0.7122], ["O", 0.982, 0.3058, 0.7178], ["O", 0.4718, 0.3664, 0.787], ["Hf", 0.878, 0.2839, 0.8639], ["N", 0.83, 0.6025, 0.8563], ["Si", 0.0823, 0.4695, 0.7057], ["Hf", 0.1829, 0.9516, 0.8232], ["O", 0.5022, 0.0593, 0.7811], ["O", 0.5391, 0.8426, 0.9061], ["N", 0.5567, 0.4272, 0.8484], ["Hf", 0.5202, 0.684, 0.9322], ["O", 0.996, 0.4784, 0.9616], ["O", 0.3858, 0.2657, 0.8989], ["Hf", 0.6527, 0.4846, 0.7558], ["O", 0.2353, 0.0561, 0.7799], ["O", 0.675, 0.3414, 0.9633], ["Hf", 0.8153, 0.7258, 0.8124], ["O", 0.8603, 0.9547, 0.7299], ["O", 0.2014, 0.6971, 0.9106], ["N", 0.2418, 0.7529, 0.7837], ["Hf", 0.798, 0.2905, 0.9311], ["O", 0.1552, 0.326, 0.6662], ["Hf", 0.1803, 0.1455, 0.9317], ["O", 0.2544, 0.5097, 0.713], ["Si", 0.5929, 0.9858, 0.8858], ["O", 0.4989, 0.769, 0.7889], ["Si", 0.9888, 0.8062, 0.9449], ["O", 0.8404, 0.9224, 0.7969], ["Hf", 0.2799, 0.2652, 0.765], ["O", 0.0804, 0.1913, 0.7882], ["O", 0.6721, 0.8446, 0.6663], ["Si", 0.6668, 0.5028, 0.6782], ["O", 0.6591, 0.8203, 0.9628], ["O", 0.8281, 0.1719, 0.9622], ["Hf", 0.6044, 0.1766, 0.704], ["O", 0.6553, 0.3293, 0.9057], ["O", 0.0135, 0.7703, 0.8029], ["Hf", 0.1228, 0.3944, 0.8122], ["O", 0.654, 0.6983, 0.8434], ["O", 0.5417, 0.737, 0.7309], ["O", 0.5105, 0.5161, 0.9635], ["N", 0.0177, 0.5261, 0.6755], ["O", 0.1425, 0.817, 0.9621], ["Hf", 0.7056, 0.2299, 0.7868], ["Hf", 0.7025, 0.9042, 0.7591], ["Hf", 0.3176, 0.9005, 0.9274], ["O", 0.9586, 0.393, 0.7861], ["O", 0.888, 0.6351, 0.7492], ["O", 0.465, 0.0296, 0.8943], ["O", 0.3309, 0.6503, 0.9607], ["O", 0.3966, 0.0958, 0.7183], ["O", 0.1616, 0.3311, 0.9607], ["O", 0.3595, 0.6933, 0.6661], ["Hf", 0.5121, 0.2138, 0.8686], ["O", 0.0168, 0.0177, 0.6688], ["Hf", 0.1497, 0.4815, 0.9301], ["O", 0.6542, 0.6551, 0.78], ["Hf", 0.5163, 0.8375, 0.6936], ["N", 0.5156, 0.5051, 0.6673], ["O", 0.2699, 0.3504, 0.8355], ["Hf", 0.464, 0.5345, 0.811], ["N", 0.7511, 0.1335, 0.8952], ["O", 0.8295, 0.1576, 0.6669], ["O", 0.8488, 0.6772, 0.9636], ["O", 0.6762, 0.3025, 0.7442], ["Hf", 0.0056, 0.5991, 0.7787], ["Hf", 0.5348, 0.374, 0.9352], ["O", 0.3337, 0.5537, 0.9059], ["O", 0.3667, 0.1043, 0.8385], ["Hf", 0.3868, 0.7989, 0.8249], ["Si", 0.6662, 0.5883, 0.8697], ["O", 0.97, 0.7382, 0.9107], ["O", 0.0802, 0.5823, 0.7325], ["N", 0.7056, 0.2781, 0.8388], ["N", 0.9657, 0.4274, 0.9016], ["O", 0.3486, 0.608, 0.8376], ["O", 0.9477, 0.1888, 0.8336], ["N", 0.7716, 0.4966, 0.7974], ["O", 0.0318, 0.9963, 0.836], ["N", 0.011, 0.9738, 0.9569], ["Hf", 0.3323, 0.385, 0.6937], ["Hf", 0.0386, 0.6387, 0.8795], ["O", 0.4665, 0.9802, 0.9612], ["O", 0.1455, 0.8448, 0.6683], ["O", 0.1489, 0.2854, 0.9017], ["O", 0.1716, 0.1837, 0.7189], ["Si", 0.7228, 0.4454, 0.8341], ["Hf", 0.3371, 0.406, 0.8787], ["N", 0.2881, 0.4682, 0.7785], ["O", 0.1175, 0.8661, 0.7261], ["N", 0.5873, 0.5669, 0.9039]]}, "structure_after_r2scan": {"lattice_angstrom": [[9.228, 5.328, 0.0], [-9.228, 5.328, 0.0], [0.0, 0.0, 43.521]], "sites_fractional": [["Si", 0.0037, 0.5022, 0.6348], ["Si", 0.1633, 0.8341, 0.6305], ["Si", 0.0006, 0.0046, 0.6305], ["Si", 0.1645, 0.3347, 0.6287], ["Si", 0.3376, 0.6709, 0.6295], ["Si", 0.3338, 0.1734, 0.6287], ["Si", 0.5007, 0.503, 0.6288], ["Si", 0.6714, 0.8388, 0.6298], ["Si", 0.5, 0.0011, 0.6298], ["Si", 0.6654, 0.3317, 0.6297], ["Si", 0.8345, 0.6668, 0.6274], ["Si", 0.8309, 0.1686, 0.6289], ["C", 0.1671, 0.6686, 0.6171], ["C", 0.3321, 0.0021, 0.6167], ["C", 0.1658, 0.1681, 0.6148], ["C", 0.3333, 0.5019, 0.6151], ["C", 0.5032, 0.8371, 0.615], ["C", 0.5009, 0.3358, 0.6145], ["C", 0.6683, 0.6702, 0.6151], ["C", 0.8361, 0.0037, 0.6152], ["C", 0.6643, 0.1669, 0.6149], ["C", 0.8363, 0.4995, 0.6161], ["C", 0.9992, 0.8364, 0.6156], ["C", 0.999, 0.3368, 0.6161], ["Si", 0.166, 0.6664, 0.5728], ["Si", 0.3331, 0.0001, 0.5723], ["Si", 0.166, 0.1666, 0.5717], ["Si", 0.3334, 0.5002, 0.5718], ["Si", 0.5008, 0.8342, 0.5718], ["Si", 0.5001, 0.3336, 0.5716], ["Si", 0.6666, 0.6673, 0.5717], ["Si", 0.8341, 0.0005, 0.5719], ["Si", 0.6659, 0.1667, 0.5717], ["Si", 0.8345, 0.4991, 0.5724], ["Si", 0.9998, 0.8341, 0.5719], ["Si", 0.9997, 0.3348, 0.5724], ["C", 0.1667, 0.5, 0.5575], ["C", 0.3333, 0.8333, 0.5575], ["C", 0.1667, 1.0, 0.5575], ["C", 0.3333, 0.3333, 0.5575], ["C", 0.5, 0.6667, 0.5575], ["C", 0.5, 0.1667, 0.5575], ["C", 0.6667, 0.5, 0.5575], ["C", 0.8333, 0.8333, 0.5575], ["C", 0.6667, 1.0, 0.5575], ["C", 0.8333, 0.3333, 0.5575], ["C", 0.0, 0.6667, 0.5575], ["C", 0.0, 0.1667, 0.5575], ["Si", 0.1667, 0.5, 0.514], ["Si", 0.3333, 0.8333, 0.514], ["Si", 0.1667, 1.0, 0.514], ["Si", 0.3333, 0.3333, 0.514], ["Si", 0.5, 0.6667, 0.514], ["Si", 0.5, 0.1667, 0.514], ["Si", 0.6667, 0.5, 0.514], ["Si", 0.8333, 0.8333, 0.514], ["Si", 0.6667, 1.0, 0.514], ["Si", 0.8333, 0.3333, 0.514], ["Si", 0.0, 0.6667, 0.514], ["Si", 0.0, 0.1667, 0.514], ["C", 0.1667, 0.6667, 0.4995], ["C", 0.3333, 0.0, 0.4995], ["C", 0.1667, 0.1667, 0.4995], ["C", 0.3333, 0.5, 0.4995], ["C", 0.5, 0.8333, 0.4995], ["C", 0.5, 0.3333, 0.4995], ["C", 0.6667, 0.6667, 0.4995], ["C", 0.8333, 0.0, 0.4995], ["C", 0.6667, 0.1667, 0.4995], ["C", 0.8333, 0.5, 0.4995], ["C", 0.0, 0.8333, 0.4995], ["C", 0.0, 0.3333, 0.4995], ["Si", 0.1667, 0.6667, 0.4561], ["Si", 0.3333, 0.0, 0.4561], ["Si", 0.1667, 0.1667, 0.4561], ["Si", 0.3333, 0.5, 0.4561], ["Si", 0.5, 0.8333, 0.4561], ["Si", 0.5, 0.3333, 0.4561], ["Si", 0.6667, 0.6667, 0.4561], ["Si", 0.8333, 0.0, 0.4561], ["Si", 0.6667, 0.1667, 0.4561], ["Si", 0.8333, 0.5, 0.4561], ["Si", 0.0, 0.8333, 0.4561], ["Si", 0.0, 0.3333, 0.4561], ["C", 1.0, 0.5, 0.4418], ["C", 0.1667, 0.8333, 0.4418], ["C", 0.0, 0.0, 0.4418], ["C", 0.1667, 0.3333, 0.4418], ["C", 0.3333, 0.6667, 0.4418], ["C", 0.3333, 0.1667, 0.4418], ["C", 0.5, 0.5, 0.4418], ["C", 0.6667, 0.8333, 0.4418], ["C", 0.5, 1.0, 0.4418], ["C", 0.6667, 0.3333, 0.4418], ["C", 0.8333, 0.6667, 0.4418], ["C", 0.8333, 0.1667, 0.4418], ["Si", 1.0, 0.5, 0.3983], ["Si", 0.1667, 0.8333, 0.3983], ["Si", 0.0, 0.0, 0.3983], ["Si", 0.1667, 0.3333, 0.3983], ["Si", 0.3333, 0.6667, 0.3983], ["Si", 0.3333, 0.1667, 0.3983], ["Si", 0.5, 0.5, 0.3983], ["Si", 0.6667, 0.8333, 0.3983], ["Si", 0.5, 1.0, 0.3983], ["Si", 0.6667, 0.3333, 0.3983], ["Si", 0.8333, 0.6667, 0.3983], ["Si", 0.8333, 0.1667, 0.3983], ["C", 0.1667, 0.6667, 0.3838], ["C", 0.3333, 0.0, 0.3838], ["C", 0.1667, 0.1667, 0.3838], ["C", 0.3333, 0.5, 0.3838], ["C", 0.5, 0.8333, 0.3838], ["C", 0.5, 0.3333, 0.3838], ["C", 0.6667, 0.6667, 0.3838], ["C", 0.8333, 0.0, 0.3838], ["C", 0.6667, 0.1667, 0.3838], ["C", 0.8333, 0.5, 0.3838], ["C", 0.0, 0.8333, 0.3838], ["C", 0.0, 0.3333, 0.3838], ["H", 0.1667, 0.6667, 0.3592], ["H", 0.3333, 0.0, 0.3592], ["H", 0.1667, 0.1667, 0.3592], ["H", 0.3333, 0.5, 0.3592], ["H", 0.5, 0.8333, 0.3592], ["H", 0.5, 0.3333, 0.3592], ["H", 0.6667, 0.6667, 0.3592], ["H", 0.8333, 0.0, 0.3592], ["H", 0.6667, 0.1667, 0.3592], ["H", 0.8333, 0.5, 0.3592], ["H", 0.0, 0.8333, 0.3592], ["H", 0.0, 0.3333, 0.3592], ["Si", 0.9976, 0.4928, 0.9996], ["Si", 0.1632, 0.8284, 0.0012], ["Si", 0.0003, 0.9929, 0.9972], ["Si", 0.1636, 0.3285, 0.9995], ["Si", 0.3333, 0.6627, 0.9997], ["Si", 0.3355, 0.1716, 0.9982], ["Si", 0.5013, 0.5008, 0.0019], ["Si", 0.6668, 0.8315, 0.9999], ["Si", 0.4936, 0.9948, 0.9991], ["Si", 0.6671, 0.3317, 0.0017], ["Si", 0.8344, 0.6653, 0.0012], ["Si", 0.8312, 0.1629, 0.9998], ["C", 0.1659, 0.6624, 0.0137], ["C", 0.3299, 0.9994, 0.0135], ["C", 0.1647, 0.163, 0.0131], ["C", 0.3315, 0.4963, 0.0143], ["C", 0.4987, 0.831, 0.0139], ["C", 0.5015, 0.3337, 0.0149], ["C", 0.6681, 0.6661, 0.0151], ["C", 0.835, 0.9976, 0.013], ["C", 0.6628, 0.1619, 0.014], ["C", 0.8342, 0.498, 0.0146], ["C", 0.9996, 0.8309, 0.0153], ["C", 0.9985, 0.3292, 0.0147], ["Si", 0.1665, 0.6656, 0.0576], ["Si", 0.3325, 0.0003, 0.0573], ["Si", 0.1657, 0.1654, 0.057], ["Si", 0.3327, 0.4992, 0.0578], ["Si", 0.4996, 0.833, 0.0575], ["Si", 0.4999, 0.3331, 0.0581], ["Si", 0.6672, 0.6668, 0.0581], ["Si", 0.8343, 0.9997, 0.0571], ["Si", 0.6656, 0.1653, 0.0576], ["Si", 0.8338, 0.4997, 0.058], ["Si", 0.0, 0.8336, 0.0581], ["Si", 0.9998, 0.3324, 0.0577], ["C", 0.1667, 0.5, 0.0722], ["C", 0.3333, 0.8333, 0.0722], ["C", 0.1667, 1.0, 0.0722], ["C", 0.3333, 0.3333, 0.0722], ["C", 0.5, 0.6667, 0.0722], ["C", 0.5, 0.1667, 0.0722], ["C", 0.6667, 0.5, 0.0722], ["C", 0.8333, 0.8333, 0.0722], ["C", 0.6667, 1.0, 0.0722], ["C", 0.8333, 0.3333, 0.0722], ["C", 0.0, 0.6667, 0.0722], ["C", 0.0, 0.1667, 0.0722], ["Si", 0.1667, 0.5, 0.1157], ["Si", 0.3333, 0.8333, 0.1157], ["Si", 0.1667, 1.0, 0.1157], ["Si", 0.3333, 0.3333, 0.1157], ["Si", 0.5, 0.6667, 0.1157], ["Si", 0.5, 0.1667, 0.1157], ["Si", 0.6667, 0.5, 0.1157], ["Si", 0.8333, 0.8333, 0.1157], ["Si", 0.6667, 1.0, 0.1157], ["Si", 0.8333, 0.3333, 0.1157], ["Si", 0.0, 0.6667, 0.1157], ["Si", 0.0, 0.1667, 0.1157], ["C", 0.1667, 0.6667, 0.1302], ["C", 0.3333, 0.0, 0.1302], ["C", 0.1667, 0.1667, 0.1302], ["C", 0.3333, 0.5, 0.1302], ["C", 0.5, 0.8333, 0.1302], ["C", 0.5, 0.3333, 0.1302], ["C", 0.6667, 0.6667, 0.1302], ["C", 0.8333, 0.0, 0.1302], ["C", 0.6667, 0.1667, 0.1302], ["C", 0.8333, 0.5, 0.1302], ["C", 0.0, 0.8333, 0.1302], ["C", 0.0, 0.3333, 0.1302], ["Si", 0.1667, 0.6667, 0.1736], ["Si", 0.3333, 0.0, 0.1736], ["Si", 0.1667, 0.1667, 0.1736], ["Si", 0.3333, 0.5, 0.1736], ["Si", 0.5, 0.8333, 0.1736], ["Si", 0.5, 0.3333, 0.1736], ["Si", 0.6667, 0.6667, 0.1736], ["Si", 0.8333, 0.0, 0.1736], ["Si", 0.6667, 0.1667, 0.1736], ["Si", 0.8333, 0.5, 0.1736], ["Si", 0.0, 0.8333, 0.1736], ["Si", 0.0, 0.3333, 0.1736], ["C", 1.0, 0.5, 0.1879], ["C", 0.1667, 0.8333, 0.1879], ["C", 0.0, 0.0, 0.1879], ["C", 0.1667, 0.3333, 0.1879], ["C", 0.3333, 0.6667, 0.1879], ["C", 0.3333, 0.1667, 0.1879], ["C", 0.5, 0.5, 0.1879], ["C", 0.6667, 0.8333, 0.1879], ["C", 0.5, 1.0, 0.1879], ["C", 0.6667, 0.3333, 0.1879], ["C", 0.8333, 0.6667, 0.1879], ["C", 0.8333, 0.1667, 0.1879], ["Si", 1.0, 0.5, 0.2314], ["Si", 0.1667, 0.8333, 0.2314], ["Si", 0.0, 0.0, 0.2314], ["Si", 0.1667, 0.3333, 0.2314], ["Si", 0.3333, 0.6667, 0.2314], ["Si", 0.3333, 0.1667, 0.2314], ["Si", 0.5, 0.5, 0.2314], ["Si", 0.6667, 0.8333, 0.2314], ["Si", 0.5, 1.0, 0.2314], ["Si", 0.6667, 0.3333, 0.2314], ["Si", 0.8333, 0.6667, 0.2314], ["Si", 0.8333, 0.1667, 0.2314], ["C", 0.1667, 0.6667, 0.2459], ["C", 0.3333, 0.0, 0.2459], ["C", 0.1667, 0.1667, 0.2459], ["C", 0.3333, 0.5, 0.2459], ["C", 0.5, 0.8333, 0.2459], ["C", 0.5, 0.3333, 0.2459], ["C", 0.6667, 0.6667, 0.2459], ["C", 0.8333, 0.0, 0.2459], ["C", 0.6667, 0.1667, 0.2459], ["C", 0.8333, 0.5, 0.2459], ["C", 0.0, 0.8333, 0.2459], ["C", 0.0, 0.3333, 0.2459], ["H", 0.1667, 0.6667, 0.2705], ["H", 0.3333, 0.0, 0.2705], ["H", 0.1667, 0.1667, 0.2705], ["H", 0.3333, 0.5, 0.2705], ["H", 0.5, 0.8333, 0.2705], ["H", 0.5, 0.3333, 0.2705], ["H", 0.6667, 0.6667, 0.2705], ["H", 0.8333, 0.0, 0.2705], ["H", 0.6667, 0.1667, 0.2705], ["H", 0.8333, 0.5, 0.2705], ["H", 0.0, 0.8333, 0.2705], ["H", 0.0, 0.3333, 0.2705], ["O", 0.448, 0.3815, 0.732], ["O", 0.2066, 0.774, 0.8505], ["O", 0.2096, 0.9785, 0.915], ["Hf", 0.8831, 0.0799, 0.6997], ["O", 0.0438, 0.4589, 0.8426], ["O", 0.823, 0.6447, 0.6658], ["O", 0.5025, 0.9996, 0.6681], ["N", 0.3522, 0.2057, 0.9593], ["N", 0.6568, 0.3362, 0.6698], ["O", 0.5557, 0.9212, 0.8521], ["Si", 0.9754, 0.0494, 0.8149], ["Hf", 0.1907, 0.0169, 0.6961], ["O", 0.6697, 0.0279, 0.715], ["O", 0.356, 0.8074, 0.7252], ["Hf", 0.3362, 0.6424, 0.755], ["O", 0.7506, 0.0577, 0.779], ["Hf", 0.3187, 0.9294, 0.7555], ["Hf", 0.9714, 0.6584, 0.7064], ["O", 0.3248, 0.1852, 0.6668], ["O", 0.7258, 0.5417, 0.713], ["O", 0.9773, 0.2801, 0.7158], ["O", 0.4701, 0.3509, 0.7877], ["Hf", 0.8743, 0.2633, 0.8646], ["N", 0.825, 0.5769, 0.8577], ["Si", 0.076, 0.4482, 0.7052], ["Hf", 0.1887, 0.9283, 0.8222], ["O", 0.4973, 0.0448, 0.7792], ["O", 0.5131, 0.8362, 0.9103], ["N", 0.5531, 0.4146, 0.8483], ["Hf", 0.5191, 0.6766, 0.9335], ["O", 0.9929, 0.4737, 0.9619], ["O", 0.3775, 0.2596, 0.8983], ["Hf", 0.6509, 0.4659, 0.7562], ["O", 0.2325, 0.037, 0.7802], ["O", 0.6715, 0.3389, 0.9634], ["Hf", 0.814, 0.6985, 0.8136], ["O", 0.8491, 0.9283, 0.7311], ["O", 0.1912, 0.6794, 0.9122], ["N", 0.2409, 0.7382, 0.7843], ["Hf", 0.7914, 0.2827, 0.9316], ["O", 0.1644, 0.3339, 0.6661], ["Hf", 0.1797, 0.1371, 0.9307], ["O", 0.248, 0.4934, 0.7148], ["Si", 0.5866, 0.9763, 0.8879], ["O", 0.487, 0.7318, 0.7926], ["Si", 0.9945, 0.8049, 0.9448], ["O", 0.8497, 0.8997, 0.7993], ["Hf", 0.2791, 0.2462, 0.7653], ["O", 0.077, 0.1658, 0.7887], ["O", 0.6814, 0.8528, 0.6676], ["Si", 0.6653, 0.4972, 0.6789], ["O", 0.6589, 0.8179, 0.9629], ["O", 0.8246, 0.1687, 0.9627], ["Hf", 0.6018, 0.1692, 0.7024], ["O", 0.6452, 0.314, 0.9058], ["O", 0.0125, 0.741, 0.8069], ["Hf", 0.1053, 0.3588, 0.8105], ["O", 0.6669, 0.6919, 0.8447], ["O", 0.5372, 0.7258, 0.7327], ["O", 0.5113, 0.5127, 0.9638], ["N", 0.0154, 0.5143, 0.6757], ["O", 0.1439, 0.8104, 0.9625], ["Hf", 0.7012, 0.2041, 0.7864], ["Hf", 0.7028, 0.8653, 0.7629], ["Hf", 0.3223, 0.884, 0.9282], ["O", 0.9449, 0.3642, 0.7846], ["O", 0.8891, 0.6274, 0.7513], ["O", 0.4621, 0.0248, 0.8948], ["O", 0.3322, 0.6517, 0.9614], ["O", 0.3932, 0.0805, 0.7175], ["O", 0.158, 0.3258, 0.9614], ["O", 0.3606, 0.6833, 0.6664], ["Hf", 0.4986, 0.2019, 0.869], ["O", 0.007, 0.0145, 0.6695], ["Hf", 0.1431, 0.4695, 0.9308], ["O", 0.6566, 0.6419, 0.7801], ["Hf", 0.5105, 0.8248, 0.6944], ["N", 0.5142, 0.5011, 0.6686], ["O", 0.2619, 0.3368, 0.8353], ["Hf", 0.4575, 0.5179, 0.8112], ["N", 0.7482, 0.1196, 0.8971], ["O", 0.816, 0.162, 0.6659], ["O", 0.853, 0.6772, 0.9636], ["O", 0.6744, 0.2853, 0.744], ["Hf", 0.9999, 0.5764, 0.7794], ["Hf", 0.5303, 0.3671, 0.9351], ["O", 0.332, 0.5439, 0.9091], ["O", 0.3753, 0.0716, 0.8378], ["Hf", 0.3849, 0.7727, 0.8294], ["Si", 0.6646, 0.5735, 0.8702], ["O", 0.9695, 0.7326, 0.9107], ["O", 0.0659, 0.5562, 0.7327], ["N", 0.6994, 0.256, 0.8396], ["N", 0.9588, 0.4143, 0.9014], ["O", 0.3723, 0.5964, 0.8455], ["O", 0.9392, 0.1586, 0.8345], ["N", 0.7682, 0.4766, 0.7982], ["O", 0.053, 0.9881, 0.8376], ["N", 0.0151, 0.9712, 0.9572], ["Hf", 0.3291, 0.3708, 0.6947], ["Hf", 0.0331, 0.625, 0.8808], ["O", 0.4674, 0.9816, 0.9619], ["O", 0.1424, 0.8389, 0.6682], ["O", 0.1433, 0.2812, 0.9012], ["O", 0.185, 0.1765, 0.7212], ["Si", 0.7177, 0.4225, 0.8348], ["Hf", 0.3316, 0.4068, 0.8783], ["N", 0.2806, 0.4485, 0.7796], ["O", 0.1149, 0.8526, 0.7262], ["N", 0.5835, 0.5583, 0.9039]]}, "definitions": "The barrier for holes is the channel's valence edge less the insulator's, and that for electrons is the insulator's conduction edge less the channel's. By our own rule, the glass's valence edge passes over one filled level for every 20 anions, which in oxides usually puts it 0.2 to 0.7 eV under the highest, and with nitrogen can put it further. Its conduction edge passes over up to as many empty levels that are spread over fewer than ten atoms.", "run_times": ["r²SCAN and HSE06 on the channel's crystal (8 atoms): 8 s on 16 vCPUs (Intel Xeon).", "melt, quench and vibrations of the glass with PET-MAD, 6 runs (99 atoms): 924 to 2,653 s each on 4 vCPUs (AMD EPYC, Intel Xeon).", "r²SCAN relaxation of the glass in the DFT code, 6 runs (99 atoms): 152 to 981 s each on 16 vCPUs (AMD EPYC, Intel Xeon).", "levels of the glass in the DFT code, once with HSE06 and twice with dielectric-dependent PBE0, 6 runs (99 atoms): 371 to 793 s each on 16 vCPUs (AMD EPYC, Intel Xeon).", "melt and quench of the insulator on the channel with PET-MAD, 10 runs (278 atoms): 1,328 to 3,536 s each on 16 vCPUs (AMD EPYC).", "r²SCAN relaxation of the stack in the DFT code, 10 runs (374 atoms): 224 to 483 s each on 16 vCPUs (AMD EPYC, Intel Xeon)."]}